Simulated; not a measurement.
{"formula": "Tl2YScTe4", "space_group": "P2/m", "property": "refractive index and optical absorption", "method": {"name": "r²SCAN+rVV10 by independent particles, moved to HSE06's gap, without excitons, local fields, phonons or spin–orbit coupling", "program": "dft", "known_error": "In our tests on 54 crystals with direct gaps over 1.2 eV, it missed the refractive index measured below the gap by 3% on average, while Abbe numbers were about a quarter too high, and absorption near the edge was often only half the measured."}, "notes": ["If p, d or f levels of Tl and Te form a band edge, spin–orbit coupling mixes them, which can brighten a weak or forbidden transition, though not one that parity forbids, and can shrink the spread between polarisations.", "The onsets share the error of HSE06's gap. In our tests on 56 compounds of Tl, Pb or Bi, HSE06 without spin–orbit coupling missed the measured gap by 0.5 eV on average, and was usually too wide.", "Coordinates of k are in the reciprocal axes of the conventional cell.", "The remaining notes are on the crystal's structure and ground state.", "The ground state's two gaps alone don't show whether spin–orbit coupling has inverted the bands.", "With spin–orbit coupling a gap in r²SCAN+rVV10 is usually too narrow, unless the bands are inverted, so it needn't be nearer the real one than the gap without."], "caution": "Some of these results are doubtful; see the notes after them.", "values": {"refractive_index_at_long_wavelengths": 3.1, "electronic_permittivity": 9.61, "refractive_index_at_589_nm": 3.77, "refractive_index_at_589_nm_by_polarisation": {"along b": 3.74, "perpendicular to the bc plane": 3.75, "along c": 3.83}, "birefringence_at_long_wavelengths": 0.104, "birefringence_at_589_nm": 0.087, "abbe_number": null, "onset_of_direct_absorption_at_1_per_μm_eV": 1.85, "onset_above_band_gap_eV": 1.19, "onset_of_direct_absorption_at_10_per_μm_eV": 2.34, "direct_absorption_at_589_nm_per_μm": 2.3, "efficiency_of_an_ideal_solar_cell_0.5_μm_thick_by_direct_absorption_percent": 6.9}, "structure": {"cell": {"a": 7.493, "b": 4.321, "c": 8.44, "beta": 107.15}, "sites": [["Tl", "1a", 0, 0, 0], ["Tl", "1e", 0.5, 0.5, 0], ["Y", "1f", 0, 0.5, 0.5], ["Sc", "1g", 0.5, 0, 0.5], ["Te", "2m", 0.248, 0, 0.7129], ["Te", "2n", 0.2744, 0.5, 0.2927]], "relaxed_in": "r²SCAN+rVV10", "starting_structure": "a calculated one from the Alexandria database"}, "ground_state": {"method": "r²SCAN+rVV10", "program": "dft", "energy_above_hull_meV_per_atom": 8, "magnetic_order": "none"}, "notes_on_the_results": {"notes": ["Every transition is moved up by 0.34 eV, which makes the least direct gap 0.76 eV, as in HSE06. The band gap in HSE06 is 0.66 eV, and without phonons nothing is absorbed between the two.", "The transition across r²SCAN+rVV10's least direct gap, at the zone-boundary point k = (0, 0, 0.5), is forbidden or nearly so: its Kane energy 2|p|²/m is under 0.01 eV. The first transition at that point whose mean Kane energy is 1 eV or more lies 1.54 eV higher.", "Direct absorption that is under 1 per μm, but can still matter in a thick piece, begins at the least direct gap of 0.76 eV.", "Some polarisation reaches 1 per μm at 1.73 eV, and at 2.06 eV all of them do, a spread of 0.34 eV. The first polarisation lies nearly perpendicular to the ab plane and the last nearly perpendicular to the bc plane, 87° apart.", "Up to 8 eV, the mean ε₂, smoothed by 0.1 eV, has a peak of 18 at 4.3 eV.", "Light of 589 nm lies above the direct gap, so the index there is the real part of a complex one, which we haven't tested and which can change fast with the wavelength. The mean index rises by 0.4643 from 656 to 486 nm, for an Abbe number of 6.0, which doesn't count, since the crystal absorbs at or near those wavelengths.", "Sunlight (AM1.5G) offers 61.1 mA/cm² above the band gap of 0.66 eV, of which a film 500 nm thick on a mirror, with no reflection at its front, absorbs 21.2 by direct transitions. With only the radiative loss of a perfect absorber with that gap, a film's efficiency would be 6.9%.", "Spin–orbit coupling, which is left out, narrows the least direct gap by 0.15 eV, and may move the onsets by as much. The absorption at 589 nm could then be much stronger.", "Spin–orbit coupling may invert these bands, which would make this spectrum's edge false.", "The remaining notes are on the crystal's structure and ground state.", "In r²SCAN+rVV10, a gap as narrow as this crystal's is often half the real one, or less."]}, "run_times": {"this_property": ["HSE06 single point with band energies (8 atoms, 72 k-points, bands at 5 k-points): 21 s on 16 vCPUs (AMD EPYC).", "r²SCAN+rVV10 single point with independent-particle optics (8 atoms, 140 k-points, 70-point k-mesh for the optics, 112 bands, k·p interpolation between the k-points): 70 s on 4 vCPUs (Intel Xeon).", "r²SCAN+rVV10 single point with independent-particle optics (8 atoms, 140 k-points, 1 k-point for the optics, 22 empty bands): 41 s on 4 vCPUs (Intel Xeon).", "Together these used 13 vCPU-minutes."]}}